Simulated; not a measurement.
{"formula": "YPt3O6", "space_group": "Cmmm", "property": "Bader charges", "method": {"name": "r²SCAN, with Bader's analysis of the density", "program": "our DFT code", "known_error": "In our tests on over 100 crystals, our DFT code's and VASP's mean charges of an element differed by 0.01 e in the median, and by about 0.3 e at most, in perchlorates, where our DFT code's match a calculation with all the electrons."}, "notes": ["Sites are numbered by element in the order of the structure's list, and are given only where an element's atoms differ by 0.05 e or more.", "A Bader charge is not an oxidation state: in a salt it's usually smaller, and in an alloy it also counts how the atoms share the space.", "Our own script averages the atoms' charges, and gives any maximum of the density on a bond between two like atoms of a non-metal or metalloid to those atoms.", "Electrons between the atoms, as in an electride, count as an atom's unless the density has a maximum there.", "The values leave out spin–orbit coupling.", "The remaining notes are on the crystal's structure and ground state.", "Without a U, r²SCAN can turn an insulating oxide or halide with moments into a metal.", "r²SCAN can give a metal moments that are too large, or that the real one lacks, and can choose the wrong order."], "values": {"mean_charges_e": {"Y": 2.28, "Pt": 1.25, "O": -1.01}, "charges_of_unlike_sites_e": {"Pt1": 0.97, "Pt2": 1.39, "O1": -1.11, "O2": -0.96}, "mean_basin_volumes_Å3": {"Y": 12.0, "Pt": 15.8, "O": 10.6}}, "structure": {"cell": {"a": 7.041, "b": 10.041, "c": 3.477}, "sites": [["Y", "2a", 0, 0, 0], ["Pt", "2b", 0.5, 0, 0], ["Pt", "4f", 0.25, 0.25, 0.5], ["O", "4j", 0, 0.1505, 0.5], ["O", "8p", 0.2107, 0.3683, 0]], "relaxed_in": "r²SCAN", "starting_structure": "a calculated one from the Alexandria database"}, "ground_state": {"method": "r²SCAN", "program": "our DFT code", "energy_above_hull_meV_per_atom": 107, "magnetic_order": "ferromagnetic", "kind_of_order_is_decided_in_this_method": false}, "run_times": {"this_property": ["Our DFT code, r²SCAN single point with Bader charges (10 atoms, 686 k-points, spin-polarised): 30 s on 16 vCPUs (AMD EPYC)."]}}